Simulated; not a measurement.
{"formula": "LiTlPbCl6", "space_group": "P-31c", "property": "refractive index and optical absorption", "method": {"name": "r²SCAN+rVV10 by independent particles, moved to HSE06's gap, without excitons, local fields, phonons or spin–orbit coupling", "program": "dft", "known_error": "In our tests on 54 crystals with direct gaps over 1.2 eV, it missed the refractive index measured below the gap by 3% on average, while Abbe numbers were about a quarter too high, and absorption near the edge was often only half the measured."}, "notes": ["If p, d or f levels of Tl and Pb form a band edge, spin–orbit coupling mixes them, which can brighten a weak or forbidden transition, though not one that parity forbids.", "The onsets share the error of HSE06's gap. In our tests on 150 semiconductors to which it gave 1 to 4 eV, HSE06 missed the measured gap by 0.3 eV on average, and was up to about 1 eV too narrow in ionic ones.", "Coordinates of k are in the reciprocal axes of the conventional cell.", "The remaining notes are on the crystal's structure and ground state.", "The gap of a halide in r²SCAN+rVV10 is typically 25 to 35% too narrow, by our tests."], "caution": "Some of these results are doubtful; see the notes after them.", "structure": {"cell": {"a": 6.596, "c": 12.407}, "sites": [["Li", "2c", "1/3", "2/3", 0.25], ["Tl", "2d", "2/3", "1/3", 0.25], ["Pb", "2b", 0, 0, 0], ["Cl", "12i", 0.0066, 0.3644, 0.1317]], "relaxed_in": "r²SCAN+rVV10", "starting_structure": "a calculated one from the Alexandria database"}, "values": {"refractive_index_at_long_wavelengths": 2.02, "electronic_permittivity": 4.06, "refractive_index_at_589_nm": 2.12, "refractive_index_at_589_nm_by_polarisation": {"across c": 2.12, "along c": 2.11}, "birefringence_at_long_wavelengths": 0.012, "birefringence_at_589_nm": 0.012, "abbe_number": 10, "onset_of_direct_absorption_at_1_per_μm_eV": 2.88, "onset_above_band_gap_eV": 0.09, "onset_of_direct_absorption_at_10_per_μm_eV": 3.03, "direct_absorption_at_589_nm_per_μm": 0, "efficiency_of_an_ideal_solar_cell_0.5_μm_thick_by_direct_absorption_percent": 5.7}, "ground_state": {"method": "r²SCAN+rVV10", "program": "dft", "energy_above_hull_meV_per_atom": 20, "magnetic_order": "none"}, "notes_on_the_results": {"notes": ["Every transition is moved up by 0.63 eV, which makes the least direct gap 2.88 eV, as in HSE06. The band gap in HSE06 is 2.79 eV, and without phonons nothing is absorbed between the two.", "The transition across r²SCAN+rVV10's least direct gap, at a point near k = (0.36, 0.29, 0.39), is weak: its Kane energy 2|p|²/m is 0.39 eV, as a mean over polarisations (0.59 across c and 0.00 along c). That is summed over the 2 transitions within about 0.03 eV of the lowest. The first transition at that point whose mean Kane energy is 1 eV or more lies 1.43 eV higher.", "The polarisations' onsets lie close together: their spread, from where one reaches 1 per μm to where all do, is 0.07 eV.", "Up to 10 eV, the mean ε₂, smoothed by 0.1 eV, has 5 peaks, of which the lowest in energy and the most prominent are 1.7 at 3.1 eV, 2.4 at 4.2 eV, 6.4 at 5.8 eV and 4.1 at 9.5 eV.", "Sunlight (AM1.5G) offers 3.2 mA/cm² above the band gap of 2.79 eV, of which a film 500 nm thick on a mirror, with no reflection at its front, absorbs 2.5 by direct transitions. With only the radiative loss of a perfect absorber with that gap, a film's efficiency would be 5.7%.", "Spin–orbit coupling, which is left out, narrows the least direct gap by 0.11 eV, and may move the onsets by as much."]}, "run_times": {"this_property": ["HSE06 single point with band energies (18 atoms, 32 k-points, bands at 3 k-points): 67 s on 16 vCPUs (Intel Xeon).", "r²SCAN+rVV10 single point with independent-particle optics (18 atoms, 48 k-points, 157 bands, k·p interpolation between the k-points): 75 s on 4 vCPUs (Intel Xeon).", "r²SCAN+rVV10 single point with independent-particle optics (18 atoms, 48 k-points, 1 k-point for the optics, 32 empty bands): 37 s on 4 vCPUs (Intel Xeon).", "Together these used 25 vCPU-minutes."]}}